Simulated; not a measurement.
{"formula": "Na5Fe2(CO3)2(PO4)2", "space_group": "Pm", "property": "altermagnetism and spin splitting", "method": {"name": "r²SCAN+U (U = 2.5 eV on Fe)", "program": "dft", "known_error": "Its classing of a given order agreed with a second analysis for all 137 antiferromagnets in our tests, so it is as sure as the calculated order and structure."}, "notes": ["The remaining notes are on the crystal's structure and ground state.", "In our tests on oxides, the gap in r²SCAN with a U missed measured ones by 0.5 eV on average, and was about as often too wide as too narrow.", "r²SCAN+U can choose the wrong magnetic order, or give one to a crystal that really has none."], "values": {"is_altermagnet": false, "largest_spin_moment_within_a_sphere_μB": 3.98}, "structure": {"cell": {"a": 5.137, "b": 6.549, "c": 8.946, "beta": 90.61}, "sites": [["Na", "1a", 0, 0, 0], ["Na", "2c", 0.0087, 0.2549, 0.6773], ["Na", "2c", 0.5183, 0.2474, 0.1711], ["Fe", "1a", 0.5489, 0, 0.5655], ["Fe", "1b", 0.9805, 0.5, 0.277], ["C", "1a", 0.4915, 0, 0.8584], ["C", "1b", 0.0318, 0.5, 0.9987], ["P", "1a", 0.0665, 0, 0.3393], ["P", "1b", 0.4787, 0.5, 0.5008], ["O", "1a", 0.2846, 0, 0.7761], ["O", "1a", 0.3657, 0, 0.3495], ["O", "1a", 0.4747, 0, 0.0013], ["O", "1a", 0.7163, 0, 0.7955], ["O", "1a", 0.9464, 0, 0.4941], ["O", "1b", 0.0647, 0.5, 0.8611], ["O", "1b", 0.1779, 0.5, 0.4667], ["O", "1b", 0.2257, 0.5, 0.0961], ["O", "1b", 0.6156, 0.5, 0.3465], ["O", "1b", 0.8051, 0.5, 0.0619], ["O", "2c", 0.5506, 0.3094, 0.5888], ["O", "2c", 0.9762, 0.1884, 0.2457]], "relaxed_in": "r²SCAN+U (U = 2.5 eV on Fe)", "starting_structure": "a calculated one from the Materials Project"}, "ground_state": {"method": "r²SCAN+U", "program": "dft", "energy_above_hull_meV_per_atom": 7, "magnetic_order": "antiferromagnetic"}, "notes_on_the_results": {"notes": ["In the calculated order, spins are opposed in half of the Fe1–Fe2 pairs at 4.73 Å and in half at 5.07 Å. An element's sites are numbered as they come in the structure. The real crystal's pattern can be another.", "It isn't an altermagnet, since a translation takes one spin's atoms to the other's, which makes the two spins' bands the same at every k-point. None of the orders that were searched is one."]}}